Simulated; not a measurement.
{"formula": "RbLaTa2O7", "space_group": "P4/mmm", "property": "phonon spectrum", "method": {"name": "harmonic phonons by finite displacements in r²SCAN", "program": "Our DFT code for the forces and phonopy 4.13 for the interpolation, with our own scripts for the force constants and sums", "known_error": "In our tests of r²SCAN, 11 of 136 crystals with a measured structure had an imaginary mode, and in 7 crystals whose lowest mode was at 20i to 73i cm⁻¹, VASP's lay within 9 cm⁻¹ of it."}, "notes": ["The force constants are from frozen waves at 8 distinct wavevectors, on a superlattice that is at least 10 Å across.", "The LO–TO splitting is from Born charges and ε∞ found by perturbation theory in our DFT code with r²SCAN.", "The zone's boundary is listed only where a wave doubles the cell.", "The dispersion's lines are in the reciprocal axes of the conventional cell, and run from Γ up to the wave that doubles the primitive cell. A point with * is interpolated, which is least sure for the lowest branches, and can make a real mode imaginary. At ζ = 0 the longitudinal modes have their shift for that direction.", "A negative frequency is an imaginary one.", "The values leave out spin–orbit coupling.", "The remaining notes are on the crystal's structure and ground state.", "The gap in r²SCAN is typically 20 to 30% too narrow, by our tests."], "caution": "Some of these results are doubtful; see the notes after them.", "values": {"has_imaginary_modes": true, "most_imaginary_frequency_cm-1": -113, "most_imaginary_at": "A", "highest_frequency_cm-1": 937, "optical_frequencies_at_gamma_cm-1": [38, 38, 66, 67, 67, 80, 80, 112, 168, 187, 187, 190, 190, 204, 204, 223, 223, 257, 257, 294, 320, 423, 468, 512, 644, 644, 653, 653, 861, 930], "frequencies_at_zone_boundary_cm-1": {"A": [-113, -113, -90, -33, 47, 72, 72, 111, 117, 117, 124, 136, 136, 155, 187, 187, 276, 276, 296, 296, 357, 357, 425, 429, 429, 441, 467, 649, 654, 806, 833, 933, 935], "M": [-112, -112, -90, -33, 47, 73, 73, 111, 119, 119, 121, 127, 127, 158, 190, 190, 275, 275, 299, 299, 357, 357, 422, 429, 429, 441, 467, 649, 654, 805, 834, 931, 937], "R": [-53, 29, 52, 70, 73, 81, 92, 94, 100, 112, 158, 180, 190, 200, 202, 237, 241, 275, 309, 315, 327, 339, 368, 370, 370, 471, 495, 628, 637, 794, 815, 899, 900], "Z": [10, 10, 35, 35, 42, 66, 66, 79, 81, 81, 117, 169, 183, 183, 195, 195, 202, 202, 223, 223, 257, 257, 294, 320, 468, 468, 560, 644, 644, 653, 653, 924, 929], "X": [29, 34, 52, 73, 73, 79, 90, 96, 102, 106, 128, 182, 192, 199, 209, 230, 253, 275, 306, 315, 327, 338, 362, 371, 374, 469, 495, 628, 637, 792, 816, 892, 907]}, "dispersion_cm-1": {"(ζ, 0, 0)": {"ζ = 0": [0, 0, 0, 38, 39, 66, 67, 80, 80, 96, 112, 168, 187, 188, 190, 190, 204, 223, 223, 254, 257, 294, 320, 414, 423, 468, 512, 644, 644, 653, 803, 861, 930], "ζ = 1/12*": [-6, 21, 39, 40, 44, 61, 66, 83, 94, 103, 116, 167, 190, 191, 191, 193, 208, 229, 230, 244, 259, 297, 326, 408, 412, 473, 506, 644, 653, 668, 806, 862, 927], "ζ = 1/4*": [32, 48, 54, 58, 62, 70, 83, 92, 116, 122, 150, 155, 194, 197, 199, 201, 223, 246, 273, 275, 277, 315, 352, 369, 384, 487, 488, 640, 649, 752, 816, 875, 916], "ζ = 1/2": [29, 34, 52, 73, 73, 79, 90, 96, 102, 106, 128, 182, 192, 199, 209, 230, 253, 275, 306, 315, 327, 338, 362, 371, 374, 469, 495, 628, 637, 792, 816, 892, 907]}, "(ζ, ζ, 0)": {"ζ = 0": [0, 0, 0, 38, 39, 66, 67, 80, 80, 96, 112, 168, 187, 188, 190, 190, 204, 223, 223, 254, 257, 294, 320, 414, 423, 468, 512, 644, 644, 653, 803, 861, 930], "ζ = 1/4": [47, 51, 52, 59, 70, 73, 117, 118, 123, 128, 141, 153, 162, 165, 172, 231, 232, 233, 263, 281, 296, 325, 382, 394, 400, 475, 478, 649, 656, 788, 826, 893, 915], "ζ = 1/2": [-112, -112, -90, -33, 47, 73, 73, 111, 119, 119, 121, 127, 127, 158, 190, 190, 275, 275, 299, 299, 357, 357, 422, 429, 429, 441, 467, 649, 654, 805, 834, 931, 937]}, "(0, 0, ζ)": {"ζ = 0": [0, 0, 0, 38, 38, 67, 67, 80, 80, 95, 112, 169, 187, 187, 190, 190, 204, 204, 223, 223, 257, 257, 294, 320, 468, 468, 560, 644, 644, 653, 653, 923, 930], "ζ = 1/4*": [6, 6, 27, 37, 37, 66, 66, 81, 81, 88, 115, 169, 184, 184, 193, 193, 203, 203, 223, 223, 257, 257, 294, 320, 468, 468, 560, 644, 644, 653, 653, 924, 929], "ζ = 1/2": [10, 10, 35, 35, 42, 66, 66, 79, 81, 81, 117, 169, 183, 183, 195, 195, 202, 202, 223, 223, 257, 257, 294, 320, 468, 468, 560, 644, 644, 653, 653, 924, 929]}}, "density_of_states": {"bin_width_cm-1": 50, "percent_of_modes": [5, 14, 13, 10, 8, 8, 6, 6, 3, 6, 0, 0, 4, 2, 0, 2, 3, 2, 4], "percent_imaginary": 2.2}, "mean_frequency_cm-1": null, "zero_point_energy_meV_per_atom": null, "vibrational_entropy_J_per_K_mol_atoms": null, "isochoric_heat_capacity_J_per_K_mol_atoms": null}, "structure": {"cell": {"a": 3.876, "c": 11.238}, "sites": [["Rb", "1a", 0, 0, 0], ["La", "1b", 0, 0, 0.5], ["Ta", "2h", 0.5, 0.5, 0.2961], ["O", "1d", 0.5, 0.5, 0.5], ["O", "2h", 0.5, 0.5, 0.1375], ["O", "4i", 0, 0.5, 0.3345]], "relaxed_in": "r²SCAN", "starting_structure": "a calculated one from the Materials Project"}, "ground_state": {"method": "r²SCAN", "program": "our DFT code", "energy_above_hull_meV_per_atom": 14, "magnetic_order": "none"}, "notes_on_the_results": {"notes": ["There are imaginary modes at 3 of the 8 wavevectors that were calculated. The lowest calculated mode is 113i cm⁻¹ at A. It has 82% of its kinetic energy on O and 17% on La. O moves furthest. So the crystal would distort at 0 K, unless zero-point motion prevents it. Heat can make such a structure stable, which harmonic phonons can't show.", "The optical frequencies at Γ are without the shift of the longitudinal modes, which takes none above the highest.", "The sums over the modes don't count as values, since they need every mode to be real. With every imaginary mode, which is 2.2% of all, taken as a real one of the same size, the sums over the zone give a mean frequency of 313 cm⁻¹, a zero-point energy of 58.2 meV per atom, and at 298 K an entropy of 26.8 and a heat capacity of 19.9 J/(K·mol of atoms). The lowest gap in the spectrum runs from 560 to 628 cm⁻¹."]}, "run_times": {"this_property": ["Our DFT code, r²SCAN single point, 13 runs (11 atoms, 128 k-points): 10 to 25 s each on 4 vCPUs (AMD EPYC), summing to 4.4 min.", "Our DFT code, r²SCAN single point, 35 runs: from 8 s (22 atoms, 64 k-points) to 28 s (44 atoms, 32 k-points) on 16 vCPUs (AMD EPYC), summing to 9.5 min.", "Our DFT code, r²SCAN DFPT permittivity and Born charges with their ground state (11 atoms, 100 k-points, further k-points of its own for the field's response): 11 s on 16 vCPUs (AMD EPYC).", "phonopy, phonon spectrum and thermal properties from given force constants (11 atoms): 2 s on 4 vCPUs (AMD EPYC).", "phonopy, phonon density of states from given force constants (11 atoms): 2 s on 4 vCPUs (AMD EPYC).", "phonopy, phonon dispersion from given force constants (11 atoms): 1 s on 4 vCPUs (AMD EPYC).", "Together these used 2.9 vCPU-hours."]}}